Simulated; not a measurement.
{"formula": "RbDy2Cl7", "space_group": "Pnma", "property": "relaxed structure and formation energy", "method": {"name": "r²SCAN+rVV10", "program": "our DFT code"}, "notes": ["The hull is built from a list of measured and predicted phases of these elements, in the same method. Most of those were relaxed by a learned potential and then loosely by DFT, which in a few left the potential's cell as it was.", "A label such as Dy1 counts that element's sites, in the structure's order.", "The formation energy is relative to bcc Rb, hcp Dy (taken without spin, though weak 5d moments would lower that metal by about 20 meV per atom in r²SCAN with 4f frozen) and Cl₂ molecules.", "Our list of phases has no other structure of this formula, so none was compared.", "Dy is calculated as trivalent, with its 4f electrons held in the core, so their moment and levels are left out. Its PAW file is pslibrary's, regenerated with an added f projector that was set by agreement with VASP.", "Holding 4f in the core leaves false steps in formation energy from one lanthanide to the next. The energy above the hull mostly cancels these steps. A frozen 4f shell overstates the lanthanides' contraction. In our r²SCAN tests against measured cells, insulators' volumes were typically 2% too large with Pr or Nd and 1 to 2% too small with Dy to Tm, against 0.5% too large with Y, La or Lu.", "The gap in r²SCAN+rVV10 is usually too narrow, but the 4f levels that are left out, above all Pr's and Tb's, can really lie inside a wide gap, and make the real one narrower still."], "values": {"formation_energy_eV_per_atom": -2.68, "energy_above_hull_meV_per_atom": 0, "band_gap_eV": 4.91, "gap_is_direct": false, "least_direct_gap_eV": 4.94, "density_g_per_cm3": 4.01, "volume_Å3_per_atom": 27.3, "magnetic_order_without_4f_moments": "none", "dimensions_of_bonding": 3, "is_polar": false, "nearest_neighbours_Å": {"Dy–Cl": 2.67, "Rb–Cl": 3.39}, "neighbours": {"Rb": "12 Cl at 3.39 to 3.92 Å", "Dy1 and Dy2": "7 Cl at 2.67 to 2.79 Å", "Cl1, Cl3 and Cl4": "2 Dy at 2.68 to 2.79 Å (88 to 104° apart) and 2 Rb at 3.42 to 3.92 Å", "Cl2": "2 Dy at 2.67 and 2.70 Å (105° apart) and 1 Rb at 3.39 Å"}, "shortest_distances_of_other_pairs_Å": {"Dy–Dy": 3.81}, "lowest_mixture_of_other_formulas": [{"formula": "RbDyCl4", "space_group": "P-1", "share_of_atoms": 0.6, "formation_energy_eV_per_atom": -2.616, "structure_is_by_analogy": true}, {"formula": "DyCl3", "space_group": "Cmcm", "share_of_atoms": 0.4, "formation_energy_eV_per_atom": -2.717, "structure_is_from": "the Materials Project"}], "energy_above_that_mixture_meV_per_atom": -23}, "measured": ["Measured at an unlisted temperature: a = 12.881 Å, b = 6.935 Å and c = 12.672 Å (Meyer, Zeitschrift für anorganische und allgemeine Chemie 491, 217, 1982; COD 1535263). The relaxed volume is 3.5% smaller. In the measured cell, the relaxed fractional coordinates put every atom within 0.11 Å of its measured place.", "Measured: volume 28.30 Å³/atom (diffraction)."], "structure": {"cell": {"a": 12.595, "b": 6.89, "c": 12.582}, "sites": [["Rb", "4c", 0.0488, 0.25, 0.1914], ["Dy", "4c", 0.2339, 0.25, 0.5366], ["Dy", "4c", 0.2496, 0.25, 0.8391], ["Cl", "4c", 0.3992, 0.25, 0.684], ["Cl", "8d", 0.1137, 0.0096, 0.4177], ["Cl", "8d", 0.1285, 0.0095, 0.9575], ["Cl", "8d", 0.1722, 0.0038, 0.6901]], "relaxed_in": "r²SCAN+rVV10", "before_relaxation": {"source": "a measured one from the Crystallography Open Database", "space_group": "Pnma", "cell": {"a": 12.881, "b": 6.935, "c": 12.672}, "sites": [["Rb", "4c", 0.0425, 0.25, 0.1905], ["Dy", "4c", 0.2348, 0.25, 0.5389], ["Dy", "4c", 0.2498, 0.25, 0.8414], ["Cl", "4c", 0.398, 0.25, 0.684], ["Cl", "8d", 0.1187, 0.011, 0.4239], ["Cl", "8d", 0.1284, 0.009, 0.9627], ["Cl", "8d", 0.173, 0.007, 0.6935]]}}, "notes_on_the_results": {"notes": ["DFT reaches this structure both by itself and after a learned potential has taken the relaxation's first steps. No distortion of lower symmetry was looked for, except any that an order of spins or orbitals brings, so the crystal may be unstable against one.", "Through its 7 Cl, each Dy shares a face with 1 Dy, and edges with 2 Dy. That count leaves out Rb.", "The relaxed crystal is itself among the listed phases, one from the Materials Project, and the Materials Project or the COD lists a sample in its space group.", "No moments survive from a start with parallel spins.", "The band gap is indirect, from a point near k = (0, 0, 0.33) to Γ. At their nearest, the two edges' k-points lie 0.17 Å⁻¹ apart. The least direct gap lies at Γ. Here k is in the reciprocal axes of the conventional cell."], "on_the_method": {"known_error": "On compounds with a large volume per atom in our tests, it missed measured formation enthalpies by 0.06 eV per atom and volumes by 1.7% on average. Its competing phases and elements may have used any of our builds. Put on one zero, their energies agreed within 0.13 meV per atom in nine of ten, but about one magnetic run in fifty ended in another state."}}, "run_times": {"relaxation_and_ground_state": ["The learned potential PET-OMat, first guess at the structure, which DFT may not use (40 atoms): 12 s on 4 vCPUs (AMD EPYC).", "Our DFT code, r²SCAN+rVV10 single point, 3 runs (40 atoms): from 18 s (8 k-points, spin-polarised) to 23 s (54 k-points) on 16 vCPUs (AMD EPYC), summing to 64 s.", "Our DFT code, r²SCAN+rVV10 relaxation, 3 runs (40 atoms): from 18 s (8 k-points, 2 steps) to 24 s (8 k-points, 6 steps) on 16 vCPUs (AMD EPYC), summing to 60 s.", "Our DFT code, r²SCAN+rVV10 single point with band energies, 2 runs (40 atoms, 8 k-points): 27 s (bands at 17 k-points) and 55 s (bands at 47 k-points) on 16 vCPUs (AMD EPYC).", "Together these used 56 vCPU-minutes."]}}